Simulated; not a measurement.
{"formula": "Ba6Pd2Cu", "space_group": "C2/m", "property": "plasma frequency and Fermi velocity", "method": {"name": "r²SCAN+rVV10", "program": "The DFT code and BoltzTraP2 26.3.1", "known_error": "In our tests on 28 metals, its plasma frequencies missed the measured ones by 13% in the median and were mostly too high, most of all in the magnets Fe and FeSn, at 1.7 and 2.6 times the measured."}, "notes": ["BoltzTraP2 interpolated the bands from 1132 irreducible k-points. The sums over the Fermi surface are at 300 K, without spin–orbit coupling. The plasma frequency is Drude's, unscreened. All electrons are taken to have one mean free path λ, which isn't calculated. Correlations that make electrons heavier are left out.", "These are the figures of the magnetic order that is given, and can change much with that order."], "caution": "The crystal's structure or ground state is in some doubt; see the notes after the results.", "structure": {"cell": {"a": 19.697, "b": 4.612, "c": 9.033, "beta": 101.29}, "sites": [["Ba", "4i", 0.1661, 0, 0.095], ["Ba", "4i", 0.1698, 0, 0.5737], ["Ba", "4i", 0.4955, 0, 0.7522], ["Pd", "4i", 0.3337, 0, 0.6678], ["Cu", "2a", 0, 0, 0]], "relaxed_in": "r²SCAN+rVV10", "starting_structure": "a calculated one from the Alexandria database"}, "values": {"plasma_frequency_eV": 2.4, "rms_fermi_velocity_1e5_m_per_s": 3.62, "resistivity_times_mean_free_path_1e-16_ohm_m2": 32.5, "lowest_plasma_frequency_eV": 2.34, "highest_plasma_frequency_eV": 2.45, "resistivity_times_mean_free_path_along_best_axis_1e-16_ohm_m2": 31.6, "resistivity_times_mean_free_path_along_worst_axis_1e-16_ohm_m2": 34.0, "spin_polarisation_of_current_percent": 29}, "ground_state": {"method": "r²SCAN+rVV10", "program": "dft", "energy_above_hull_meV_per_atom": 40, "magnetic_order": "ferromagnetic", "kind_of_order_is_decided_in_this_method": false}, "notes_on_the_results": {"notes": ["The plasma frequency is 2.45 eV at 20° from the normal to the ab plane, 2.41 along b and 2.34 at 20° from a, with a root mean square of 2.40.", "The resistivity times λ is 31.6 × 10⁻¹⁶ Ω m² at 30° from the normal to the ab plane, 32.0 along b and 34.0 at 8° from [10−1], with a harmonic mean of 32.5.", "The mean plasma frequency is 1.93 eV for the majority spin and 1.43 eV for the minority spin, which add in squares. In these sums the two spins have 0.47 and 0.29 states per eV and atom, with root-mean-square velocities of 3.68 and 3.50 × 10⁵ m/s. With one relaxation time, the current's spin polarisation is 29%, in favour of the majority spin.", "The remaining notes are on the crystal's structure and ground state.", "The magnetic order is undecided, since no order with opposed spins was tried. DFT often gives a metal weak moments that the real one lacks, so this one's may not be real."]}, "run_times": {"this_property": ["r²SCAN+rVV10 single point with band energies, 8 runs (9 atoms, 240 k-points, spin-polarised): from 49 s (bands at 58 k-points) to 1.8 min (bands at 320 k-points) on 16 vCPUs (AMD EPYC), summing to 9.7 min.", "BoltzTraP2, band interpolation and Boltzmann transport, 4 runs (9 atoms): from 3 s (11 bands, 58 irreducible k-points) to 10 s (13 bands, 1,132 irreducible k-points) on 4 vCPUs (AMD EPYC), summing to 21 s.", "Together these used 2.6 vCPU-hours."]}}